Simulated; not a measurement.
{"formula": "HfB2", "space_group": "P6/mmm", "property": "relaxed structure and ground state", "method": {"name": "PBEsol", "program": "dft", "in_general": "The crystal is relaxed with density functional theory in a plane-wave PAW code, using PBEsol, a GGA functional, with spin. DFT starts from a learned potential's guess (PET-MAD or PET-OMat) where that lies near the starting structure, and from the starting structure too where the guess goes far. A few collinear magnetic orders are tried wherever a moment survives, and the relaxation keeps the starting symmetry unless such an order lowers it. All this is at 0 K, for perfectly ordered crystals, without zero-point energy, spin–orbit coupling, a Hubbard U or long-range dispersion forces."}, "values": {"volume_Å3_per_atom": 9.73, "density_g_per_cm3": 11.38, "formation_energy_eV_per_atom": -1.081, "band_gap_eV": 0.0, "magnetic_order": "none"}, "structure": {"cell": {"a": 3.128, "c": 3.446}, "sites": [["Hf", "1a", 0, 0, 0], ["B", "2d", "1/3", "2/3", 0.5]], "relaxed_in": "PBEsol", "starting_structure": "a measured one from the Crystallography Open Database", "before_relaxation": {"space_group": "P6/mmm", "cell": {"a": 3.14, "c": 3.48}, "sites": [["Hf", "1a", 0, 0, 0], ["B", "2d", "1/3", "2/3", 0.5]]}}, "measured": ["Measured at an unlisted temperature: a = 3.140 Å and c = 3.480 Å (Holleck, Journal of Nuclear Materials, 1967; COD 1510711). The relaxed volume is 1.7% smaller."], "notes_on_the_results": {"notes": ["Relaxed HfB₂: space group P6/mmm, 3 atoms in the primitive cell, 9.73 Å³ per atom, 11.38 g/cm³", "Neighbours: Hf has 12 B at 2.50 Å and 8 Hf (6 at 3.13 and 2 at 3.45 Å). B has 3 B at 1.81 Å and 6 Hf at 2.50 Å.", "Formation energy: −1.081 eV per atom, from hcp Hf (space group P6_3/mmc) and α-rhombohedral B (space group R-3m).", "Magnetism: no moments. No lower state came from starting with parallel spins.", "Band gap (PBEsol): none, so it is a metal. Its electrons could fill whole bands, but these overlap the next by at least 1.21 eV. The density of states at the Fermi level, averaged over about 0.1 eV, is 0.09 per eV per atom."]}, "run_times": {"this_calculation": ["PBEsol single point, 4 runs (3 atoms): from 1 s (1,210 k-points, light settings) to 3 s (1,210 k-points, spin-polarised, light settings) on 4 vCPUs, summing to 8 s.", "PBEsol relaxation, 2 runs (3 atoms, 6 steps): 5 s (1,584 k-points) and 14 s (8,379 k-points) on 4 vCPUs (AMD EPYC).", "PBEsol single point with band energies (3 atoms, 2,028 k-points, bands at 500 k-points): 4 s on 4 vCPUs (Intel Xeon).", "Together these used 2.1 vCPU-minutes."]}}